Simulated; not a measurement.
{"formula": "TlSrGeCl5", "space_group": "C2/c", "property": "electric field gradients and quadrupole couplings", "method": {"name": "r²SCAN+rVV10", "program": "dft", "known_error": "In our tests on 74 crystals, 83 quadrupole couplings of various elements lay typically 10% from the measured ones, and within 25% four times in five, though small ones can be far off."}, "notes": ["The gradients are for atoms at rest. Vzz is the tensor's principal value of largest size. A coupling is the size of eQVzz/h, for the isotope's tabulated quadrupole moment Q (Stone, IAEA, INDC(NDS)-0833, 2021). A site's number counts its element's sites in the structure's order.", "Spin–orbit coupling is left out, which can move the gradients at and beside Tl. In our tests it moved some heavy elements' by next to nothing, and Bi's in Bi₂Se₃ by over half.", "We haven't compared a gradient at Tl with measurement, so the known error doesn't cover it.", "The remaining notes are on the crystal's structure and ground state.", "Without spin–orbit coupling, the gap in r²SCAN+rVV10 of a halide of Tl or Pb is typically about 10% too narrow.", "With spin–orbit coupling a gap in r²SCAN+rVV10 is usually too narrow, so it needn't be nearer the real one than the gap without."], "values": {"sites": {"Tl": {"Vzz_1e21_V_per_m2": 7.85, "asymmetry": 0.68}, "Sr": {"Vzz_1e21_V_per_m2": 6.04, "asymmetry": 0.78, "isotope": "87Sr", "quadrupole_coupling_size_MHz": 44.5, "highest_NQR_line_MHz": 7.05}, "Ge": {"Vzz_1e21_V_per_m2": -7.83, "asymmetry": 0.45, "isotope": "73Ge", "quadrupole_coupling_size_MHz": 37.1, "highest_NQR_line_MHz": 6.08}, "Cl1": {"Vzz_1e21_V_per_m2": -3.97, "asymmetry": 0.05, "Vzz_axis": "at 82° to its shortest bond (to Sr)", "isotope": "35Cl", "quadrupole_coupling_size_MHz": 7.84, "highest_NQR_line_MHz": 3.92}, "Cl2": {"Vzz_1e21_V_per_m2": 13.1, "asymmetry": 0.03, "Vzz_axis": "towards a neighbouring Ge", "isotope": "35Cl", "quadrupole_coupling_size_MHz": 26.0, "highest_NQR_line_MHz": 13.0}, "Cl3": {"Vzz_1e21_V_per_m2": 5.42, "asymmetry": 0.16, "Vzz_axis": "towards a neighbouring Ge", "isotope": "35Cl", "quadrupole_coupling_size_MHz": 10.7, "highest_NQR_line_MHz": 5.37}}}, "structure": {"cell": {"a": 10.179, "b": 11.256, "c": 9.455, "beta": 112.54}, "sites": [["Tl", "4e", 0, 0.0774, 0.25], ["Sr", "4c", 0.25, 0.25, 0], ["Ge", "4e", 0, 0.4919, 0.25], ["Cl", "4e", 0, 0.8108, 0.25], ["Cl", "8f", 0.016, 0.3463, 0.0776], ["Cl", "8f", 0.2184, 0.0102, 0.0946]], "relaxed_in": "r²SCAN+rVV10", "starting_structure": "a calculated one from the Alexandria database"}, "ground_state": {"method": "r²SCAN+rVV10", "program": "dft", "energy_above_hull_meV_per_atom": 103, "magnetic_order": "none"}, "notes_on_the_results": {"notes": ["By Löwdin's projections, Cl1's p orbital along the axis of Vzz holds 1.88 electrons, and the two across it 1.80 each on average; Cl2's p orbital along the axis of Vzz holds 1.61 electrons, and the two across it 1.89 each on average; Cl3's p orbital along the axis of Vzz holds 1.73 electrons, and the two across it 1.86 each on average. These counts move charge from anions to cations, so they compare only between sites with like neighbours, and to about 0.03 electron. In our tests such counts followed large changes of a gradient, but not always those of about 10%."]}, "run_times": {"this_property": ["r²SCAN+rVV10 single point with electric field gradients (16 atoms, 96 k-points): 14 s on 16 vCPUs (Intel Xeon).", "r²SCAN+rVV10 single point (16 atoms, 96 k-points): 9 s on 16 vCPUs (AMD EPYC).", "Together these used 6.1 vCPU-minutes."]}}